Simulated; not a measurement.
{"formula": "Ca2NiSbO6", "space_group": "P2_1/m", "property": "Mössbauer parameters", "of": {"nucleus": "121Sb"}, "method": {"name": "r²SCAN", "program": "dft", "known_error": "In our tests its isomer shifts missed 16 measured ones by 0.5 mm/s on average, and its quadrupole couplings missed 83 measured ones of various elements, three of them Sb's, by 10% in the median."}, "notes": ["The parameters are for atoms at rest. Velocities are for the γ ray of 37.13 keV. They are calculated without the U, on the structure and in the magnetic order that r²SCAN+U gave. The coupling is eQVzz, for the ground level's tabulated quadrupole moment Q of −543 mb (Stone, IAEA, INDC(NDS)-0833, 2021).", "The hyperfine field rests on the calculated magnetic order, leaves out its orbital and dipolar parts, and isn't given as a value. At Sb in Pd₂MnSb it was 15% too large (Phys. Rev. C 13, OSTI 7362589).", "The isomer shift is against InSb, from the density at the nucleus by a straight line that is fitted to the measured shifts of 16 sites. In our tests that line put InSb itself at +0.47 mm/s, and not at zero. How well it ranks similar crystals hasn't been tested.", "Spin–orbit coupling is left out, which can move the gradients at and beside Sb. In our tests it moved some heavy elements' by next to nothing, and Bi's in Bi₂Se₃ by over half.", "The gradients are those of the magnetic state, whose order, uneven filling of the orbitals or slight distortion can give a site a gradient or an asymmetry that the structure's symmetry forbids.", "Where the asymmetry is near 1, the signs and Vzz's axis say little.", "The remaining notes are on the crystal's structure and ground state.", "r²SCAN+U can choose the wrong magnetic order, or give one to a crystal that really has none."], "caution": "The crystal's structure or ground state is in some doubt; see the notes after the results.", "structure": {"cell": {"a": 5.454, "b": 7.618, "c": 5.542, "beta": 87.85}, "sites": [["Ca", "2e", 0.0178, 0.25, 0.4381], ["Ca", "2e", 0.4936, 0.25, 0.9592], ["Ni", "2a", 0, 0, 0], ["Sb", "2d", 0.5, 0, 0.5], ["O", "2e", 0.5989, 0.25, 0.5329], ["O", "2e", 0.9134, 0.25, 0.0321], ["O", "4f", 0.2012, 0.0473, 0.7043], ["O", "4f", 0.3091, 0.0483, 0.2165]], "relaxed_in": "r²SCAN+U (U = 2.4 eV on Ni)", "starting_structure": "a calculated one from the Alexandria database"}, "values": {"sites": {"Sb": {"isomer_shift_mm_per_s": 8.1, "quadrupole_coupling_mm_per_s": -4.45, "Vzz_1e21_V_per_m2": 10.1, "asymmetry": 0.85, "Vzz_axis": "towards a neighbouring O", "contact_hyperfine_field_T": null}}}, "ground_state": {"method": "r²SCAN+U", "program": "dft", "energy_above_hull_meV_per_atom": 58, "magnetic_order": "ferromagnetic", "kind_of_order_is_decided_in_this_method": false}, "notes_on_the_results": {"notes": ["At Sb the calculation gives a contact hyperfine field of +24.2 T, counted as positive along the crystal's net spin moment.", "By Löwdin's projections, Sb's valence shell holds 0.95 s and 1.80 p electrons, of which the p orbital along the axis of Vzz holds 0.59 electrons, and the two across it 0.60 each on average. These counts move charge from anions to cations, so they compare only between sites with like neighbours, and to about 0.03 electron. In our tests an imbalance of under 0.2 electron followed the gradient poorly. In a few test crystals an s electron was worth about −19 mm/s of shift, and a p electron +1.", "The remaining notes are on the crystal's structure and ground state.", "The magnetic order is undecided, since the lowest states are too close to rank with confidence.", "The electrons with a U may settle in several states, and this is the lowest that a search found in this cell.", "The crystal comes out as a metal with its U, which suits insulators: a U favours moments, and an order of charges or orbitals that would open a gap can be missed."]}, "run_times": {"this_property": ["r²SCAN single point (20 atoms, 36 k-points, spin-polarised): 38 s on 4 vCPUs (AMD EPYC).", "r²SCAN single point, 2 runs (20 atoms, 392 k-points, spin-polarised): 89 to 90 s each on 16 vCPUs (AMD EPYC).", "r²SCAN single point with electric field gradients, 2 runs (20 atoms, spin-polarised): 66 s (392 k-points) and 2.1 min (810 k-points) on 16 vCPUs (AMD EPYC).", "Together these used 1.7 vCPU-hours."]}}